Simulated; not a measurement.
{"formula": "Na2Sc2PaS6", "space_group": "C2/m", "property": "band gap", "method": {"name": "HSE06, without phonons or spin–orbit coupling", "program": "dft", "known_error": "We have no test on such magnets, and in our tests on four magnetic dioxides of actinides HSE06 missed the measured gap by 0.3 eV on average."}, "notes": ["The least direct gap is taken within one spin.", "HSE06 with spin–orbit coupling isn't set up here for magnets.", "Spin–orbit coupling, which is left out, splits a partly filled f shell, and may change this gap markedly.", "Coordinates of k are in the reciprocal axes of the conventional cell.", "The remaining notes are on the crystal's structure and ground state.", "Few compounds of Pa have been made, so a missing competing phase is likelier than usual.", "A partly filled 5f shell has several states in r²SCAN, and a calculation can end in one that is up to 0.1 eV per atom above the lowest, with another gap and another ranking of the magnetic orders.", "r²SCAN puts the filled 5f levels of protactinium too high and the empty ones too low, so the real gap may be much wider than r²SCAN's.", "The ground state's two gaps alone don't show whether spin–orbit coupling has inverted the bands.", "r²SCAN can choose the wrong magnetic order, or give one to a crystal that really has none."], "caution": "The crystal's structure or ground state is in some doubt; see the notes after the results.", "structure": {"cell": {"a": 6.64, "b": 11.58, "c": 7.026, "beta": 108.45}, "sites": [["Na", "4g", 0, 0.1663, 0], ["Sc", "4h", 0, 0.3336, 0.5], ["Pa", "2c", 0, 0, 0.5], ["S", "4i", 0.2722, 0, 0.2829], ["S", "8j", 0.242, 0.1742, 0.7161]], "relaxed_in": "r²SCAN", "starting_structure": "a calculated one from the Alexandria database"}, "values": {"band_gap_eV": 1.59, "gap_type": "indirect, but nearly direct", "valence_top_at": "zone-boundary point k = (0, 1, 0)", "conduction_bottom_at": "zone-boundary point k = (0.5, 0.5, −0.5)", "least_direct_gap_eV": 1.62, "least_direct_gap_at": "zone-boundary point k = (0.5, 0.5, −0.5)", "band_gap_with_spin_orbit_eV": null}, "ground_state": {"method": "r²SCAN", "program": "dft", "energy_above_hull_meV_per_atom": 29, "band_gap_eV": 0.27, "band_gap_with_spin_orbit_eV": 0.16, "magnetic_order": "ferromagnetic", "kind_of_order_is_decided_in_this_method": false}, "notes_on_the_results": {"notes": ["Both edges belong to the majority spin.", "The remaining notes are on the crystal's structure and ground state.", "The ground state's moments on protactinium are the spins alone, without the orbital moments that spin–orbit coupling brings. The real moments on protactinium, and their order, may be quite different, or they may vanish.", "The magnetic order is undecided, since the lowest states are too close to rank with confidence."]}, "run_times": {"this_property": ["HSE06 single point with band energies, 2 runs (11 atoms, 30 k-points, bands at 4 k-points, spin-polarised): 3.2 to 4.7 min each on 16 vCPUs (Intel Xeon).", "PBEsol+U single point, 2 runs (11 atoms, 12 k-points, spin-polarised): 14 to 32 s each on 4 vCPUs (Intel Xeon).", "PBEsol+U search for the lowest filling of the orbitals (11 atoms, 12 k-points, spin-polarised, light settings): 29 s on 4 vCPUs (Intel Xeon).", "Together these used 2.2 vCPU-hours."]}}